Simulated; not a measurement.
{"formula": "GdPtGe", "space_group": "Pnma", "property": "orbital make-up of the electronic states", "method": {"name": "r²SCAN, with Löwdin's projections of the states", "program": "our DFT code", "known_error": "In our tests on 61 crystals, our DFT code and VASP agreed within 0.05 eV on a centre and 1 point on a share nine times in ten, but another choice of orbitals often changes a share by 10 to 60% of itself, and typically moves a centre by 0.1 eV, or by 0.3 for an early metal's d and 0.7 for a metal's p."}, "notes": ["Our DFT code projects the states on free atoms' orbitals, made orthogonal by Löwdin's method, and our own script averages over energy, so counts and shares are approximate.", "A shell's centre is the mean energy of the middle 80% of its filled states, over all its element's atoms, and its marks are the means around their 10% and 90% points. Its count includes its share of the bonds, so a formally empty shell has one too.", "r²SCAN puts Gd's filled 4f states about 3 eV too high, and its empty ones too low.", "Energies are from the Fermi level, and states are counted down to −12 eV, or −17 for Gd 5d, Ge 4s and Ge 4p. A shell may have gaps between its marks, so its centre is a mean and needn't be a level. Weight in a distant band can pull a mark far out, and the centre too.", "Densities of states are of both spins, and are converged to about 5%, except beside narrow peaks and in dips. Those at the Fermi level are averaged over about 0.1 eV, so beside a steep edge they take in its tail.", "The rest of the states lies in shells that aren't named, such as most elements' outer s, or in no orbital, as between the atoms. Most metals' empty p shells aren't projected on, so their neighbours' counts and shares take in part of that weight.", "The d shell of Gd is wide enough to take in part of the neighbours' states, so its weight in the filled states and at the Fermi level can be too high.", "These states are calculated without spin–orbit coupling, which would split Gd 4f and Pt 5d.", "The remaining notes are on the crystal's structure and ground state.", "A real form can lie above another if it is made at high pressure or temperature. DFT can also misrank two forms, as r²SCAN puts rutile above anatase, and hcp Co above bcc.", "r²SCAN can choose the wrong magnetic order in a metal."], "caution": "The crystal's structure or ground state is in some doubt; see the notes after the results.", "values": {"filled_shells": {"Gd 5d": {"electrons_per_atom": 2.1, "centre_eV": -2.89, "lower_mark_eV": -7.7, "upper_mark_eV": -0.4}, "Gd 4f": {"electrons_per_atom": 7.1, "centre_eV": -5.22, "lower_mark_eV": -5.3, "upper_mark_eV": -5.1}, "Pt 5d": {"electrons_per_atom": 8.9, "centre_eV": -3.65, "lower_mark_eV": -5.0, "upper_mark_eV": -2.0}, "Ge 4s": {"electrons_per_atom": 1.4, "centre_eV": -9.0, "lower_mark_eV": -10.2, "upper_mark_eV": -3.3}, "Ge 4p": {"electrons_per_atom": 3.0, "centre_eV": -3.16, "lower_mark_eV": -5.6, "upper_mark_eV": -0.5}}, "states_at_the_fermi_level_per_eV_per_atom": 0.44, "mean_states_per_eV_per_atom_in_ranges_from_the_fermi_level": {"−1.5 to 0 eV": 0.59, "−0.3 to 0 eV": 0.5, "0 to 0.3 eV": 0.37, "0 to 1.5 eV": 0.43}, "shares_at_the_fermi_level_percent": {"Gd 5d": 37, "Ge 4p": 31, "Pt 5d": 19, "Gd 4f": 3, "Ge 4s": 2, "the rest": 8}, "states_at_the_fermi_level_per_eV_per_atom_of_its_element": {"Gd 5d": 0.48, "Gd 4f": 0.04, "Pt 5d": 0.26, "Ge 4s": 0.03, "Ge 4p": 0.41}}, "structure": {"cell": {"a": 7.117, "b": 4.384, "c": 7.607}, "sites": [["Gd", "4c", 0.004, 0.25, 0.2045], ["Pt", "4c", 0.2956, 0.25, 0.916], ["Ge", "4c", 0.1888, 0.25, 0.5881]], "relaxed_in": "r²SCAN", "starting_structure": "a calculated one from the Materials Project"}, "ground_state": {"method": "r²SCAN", "program": "our DFT code", "energy_above_hull_meV_per_atom": 14, "magnetic_order": "antiferromagnetic", "kind_of_order_is_decided_in_this_method": false}, "notes_on_the_results": {"notes": ["Within 1.5 eV of the Fermi level the density of states, per eV and atom and averaged over about 0.1 eV, is highest (0.97) at the upper end of that range. Within 1.5 eV of the Fermi level it is lowest (0.25) at +0.70 eV.", "The remaining notes are on the crystal's structure and ground state.", "The crystal lies 14 meV per atom above another structure of this formula, one built by analogy with a form of SmPtGe, in space group Pmmn.", "The magnetic order is undecided, since the lowest states are too close to rank with confidence."]}, "run_times": {"this_property": ["Our DFT code, r²SCAN single point with density of states (24 atoms, 100 k-points, 648-point k-mesh for the density of states, spin-polarised): 7.2 min on 16 vCPUs (AMD EPYC)."]}}